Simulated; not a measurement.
{"formula": "Zr3AuZn8", "space_group": "R3m", "property": "magnetic ordering temperature, exchange couplings and magnons", "method": {"name": "r²SCAN linear response, with a classical Monte Carlo", "program": "The DFT code and UppASD 6.0.2"}, "notes": ["The spins are turned slightly, with all the electrons free to relax, and the energy is mapped on E = −Σ J e·e over pairs of unit vectors, so a positive J favours parallel spins.", "The Curie–Weiss temperature is much rougher than an ordering temperature, and can have the wrong sign where couplings compete.", "A coupling's neighbours are the number of such pairs that an atom of its first site has, on average.", "An element's sites are numbered as they come in the structure.", "The values leave out spin–orbit coupling.", "The remaining notes are on the crystal's structure and ground state.", "r²SCAN can give a metal moments that are too large, or that the real one lacks, and can choose the wrong order."], "values": {"curie_temperature_K": 228, "mean_field_temperature_K": 412, "curie_weiss_temperature_K": 251, "model_keeps_the_order": true, "magnon_bandwidth_meV": 561, "spin_wave_stiffness_meV_Å2": 450, "exchange_stiffness_pJ_per_m": 1.6, "mean_spins_with_what_they_induce_μB": {"Zr2": 0.52, "Zr3": 1.21}, "chief_couplings": [{"pair": "Zr2–Zr3", "distance_Å": 3.18, "neighbours": 3, "J_meV": 32.7}, {"pair": "Zr2–Zr3", "distance_Å": 6.04, "neighbours": 3, "J_meV": -1.3}, {"pair": "Zr2–Zr3", "distance_Å": 7.93, "neighbours": 6, "J_meV": -0.7}, {"pair": "Zr2–Zr2", "distance_Å": 5.14, "neighbours": 6, "J_meV": 3.2}, {"pair": "Zr2–Zr2", "distance_Å": 8.95, "neighbours": 6, "J_meV": 0.9}, {"pair": "Zr3–Zr3", "distance_Å": 5.14, "neighbours": 6, "J_meV": -2.0}]}, "structure": {"cell": {"a": 5.135, "c": 25.327}, "sites": [["Zr", "3a", 0, 0, 0], ["Zr", "3a", 0, 0, 0.1266], ["Zr", "3a", 0, 0, 0.5051], ["Au", "3a", 0, 0, 0.6279], ["Zn", "3a", 0, 0, 0.315], ["Zn", "3a", 0, 0, 0.8144], ["Zn", "9b", 0.1651, 0.8349, 0.3984], ["Zn", "9b", 0.1663, 0.8337, 0.8974]], "relaxed_in": "r²SCAN", "starting_structure": "a calculated one from the Alexandria database"}, "ground_state": {"method": "r²SCAN", "program": "dft", "energy_above_hull_meV_per_atom": 53, "magnetic_order": "ferromagnetic"}, "notes_on_the_results": {"notes": ["In this calculation it is a metal.", "All of one atom's couplings add up to: Zr2 +125, Zr3 +83.8 meV. The model fades them out between 12 and 24 Å, and each sum is of the faded ones, though the chief couplings are given whole.", "In the model this order is stable against every small turn, so no spiral, canting or other order lies lower.", "Pairs with the small moments of Zr2 carry 90% of the couplings. Such moments change their size as they turn, which the model leaves out, so the temperatures are rough.", "The magnons are from linear spin-wave theory without anisotropy. Their stiffness is the geometric mean of three principal values that run from 190 to 700 meV Å². The higher magnons would be broadened by the electrons' spin flips.", "The response is on a k-mesh of 500 points, with a smearing of 0.1 eV.", "A metal's distant couplings converge slowly. In our test on 142 metals of up to 16 atoms, by the force theorem, a k-mesh 1.5 times as fine, with the couplings faded out by 36 Å, changed the mean-field temperature by a median 1%. It changed those stiffnesses and magnon speeds that we would give as values by a median 3%, and one in ten by over 14%, and it reversed the order's stability against small turns in 9 of the metals."]}, "run_times": {"this_property": ["r²SCAN single point (12 atoms, 108 k-points, spin-polarised, light settings): 25 s on 4 vCPUs (Intel Xeon).", "r²SCAN single point with exchange couplings (12 atoms, 500 k-points, spin-polarised): 15 min on 8 vCPUs (Intel Xeon).", "UppASD, classical Heisenberg Monte Carlo temperature scan with the model's ground state and spin waves (2 spins and 593 couplings per cell, supercells of some thousands of spins): 5.5 min on 2 vCPUs (AMD EPYC).", "Together these used 2.2 vCPU-hours."]}}